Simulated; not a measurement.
{"formula": "Cu3VS4", "space_group": "P-43m", "property": "point defect", "of": {"defect": "interstitial Cu"}, "method": {"name": "DD-RSH-CAM supercell at one k-point, with the atoms held where r²SCAN left them after a search in PBEsol, and corrected for its size", "program": "VASP 6.6.1, with our DFT code for the band gap and the permittivities, and pydefect 0.10.1 for the correction", "known_error": "This sort of defect wasn't checked systematically, but donors' levels deeper than 0.1 eV were 0.4 eV from measured ones on average, and anion vacancies' 0.2 eV."}, "notes": ["Charges from +3 to −1 were calculated, in a supercell of 64 atoms whose images lie 10.8 Å apart. There, at one mean-value k-point, away from Γ, VASP relaxed nine defect structures with PBEsol, and then, with r²SCAN, the best at each charge that the defect held. A relaxation stops, often at its first step in the second functional, once it is predicted to gain under 4 meV more in the first or 8 meV in the second, and that gain is counted. One that runs out of steps may have up to 50 meV left. The size correction (after Kumagai and Oba) uses a static permittivity of 7.2.", "Where Cu has a partly filled d or f shell, its levels are less sure, since its structures and spins are r²SCAN's, and a hybrid too can misplace such a shell.", "Each charge's spin was chosen in PBEsol, at a k-point that splits degenerate levels, so a higher one may be the true one. Only its likeliest places were calculated, so a lower one may have been missed. Only the nearest neighbours are listed, so longer bonds may be left out.", "The remaining notes are on the crystal's structure and ground state.", "r²SCAN puts Cu's and Ag's filled d levels too high, so such a compound's gap is typically 0.6 to 1.1 eV too narrow, and can close."], "caution": "Some of these results are doubtful; see the notes after them.", "structure": {"cell": {"a": 5.375}, "sites": [["Cu", "3c", 0, 0.5, 0.5], ["V", "1b", 0.5, 0.5, 0.5], ["S", "4e", 0.2632, 0.2632, 0.2632]], "relaxed_in": "r²SCAN", "starting_structure": "a measured one from the Crystallography Open Database"}, "values": {"host_band_gap_eV": 2.66, "transition_levels": [{"charges": "+1/0", "above_valence_band_eV": 0.86, "below_conduction_band_eV": 1.8}]}, "ground_state": {"method": "r²SCAN", "program": "our DFT code", "energy_above_hull_meV_per_atom": 0, "magnetic_order": "none"}, "notes_on_the_results": {"notes": ["VASP then ran DD-RSH-CAM on four of the defect's structures and on the perfect cell, with the atoms held. Those are the states that were stable in r²SCAN or might become so, and the hybrid hasn't tested any other charge. The valence-band top is the perfect cell's highest level, moved by r²SCAN's step from its k-point to the true top, and the gap of 2.7 eV is DD-RSH-CAM's by our DFT code. DD-RSH-CAM's share of exact exchange falls from 100% at short range to 15% at long range, which is the inverse of the crystal's electronic permittivity, and is half way between at 0.4 Å. Where a band edge is made of d levels whose shell isn't full, DD-RSH-CAM's gap can be far too wide: by 1 to 3 eV in the monoxides from MnO to NiO (Liu et al., 2020, J. Phys.: Condens. Matter 32, 015502). In our tests it is 0.7 eV too wide in TiO₂, whose shell is empty, and in LiCoO₂, whose cobalt has no moment, it is 6.5 eV where HSE06 gives 4.2. In our tests DD-RSH-CAM gives Cu₂O its measured gap, but makes those of CuCl, CuBr and CuI 0.5 to 0.8 eV too wide.", "As the Fermi level rises through the gap, the defect's charge goes from +1 to 0. (+1/0) lies 0.86 eV above the valence-band top and 1.80 eV below the conduction-band bottom. No negative state was found to be stable in the gap.", "Counting from the valence-band top, the study from r²SCAN's energies, in HSE06's gap of 2.0 eV, has (+1/0) at 1.40 eV. That puts (+1/0) 0.64 eV below HSE06's conduction-band bottom.", "At a charge of +1, it has 3 S at 2.34 Å and 3 Cu at 2.71 Å. At a charge of 0, with one unpaired electron and 86% of the atoms' spin on one V, it has 3 S at 2.33 Å and 3 Cu at 2.71 Å.", "At a charge of 0, DD-RSH-CAM leaves a force of 0.9 eV/Å, net of any in the perfect cell, on an atom, so that state might gain up to some tenths of an eV by relaxing."]}, "run_times": {"this_property": ["Our DFT code, r²SCAN DFPT permittivity and Born charges with their ground state (8 atoms, 5×5×5 k-mesh, further k-points of its own for the field's response): 15 s on 4 vCPUs (AMD EPYC).", "Our DFT code, RPA@r²SCAN dielectric matrix at one q-point with its ground state (8 atoms, 4 k-points, 648 empty bands, 150 eV screening cutoff): 11 s on 16 vCPUs (AMD EPYC).", "Our DFT code, DD-RSH-CAM single point (8 atoms, 5×5×5 k-mesh): 27 s on 16 vCPUs (AMD EPYC).", "Our DFT code, DD-RSH-CAM's screened stand-in single point with band energies (8 atoms, 5×5×5 k-mesh, bands at 4 k-points): 74 s on 16 vCPUs (AMD EPYC).", "Our DFT code, r²SCAN single point (8 atoms, 54 k-points): 7 s on 4 vCPUs (AMD EPYC).", "Our DFT code, HSE06 single point with band energies (8 atoms, 5×5×5 k-mesh, bands at 4 k-points): 64 s on 16 vCPUs (AMD EPYC).", "Our DFT code, r²SCAN single point with band energies (8 atoms, 128 k-points, bands at 4 k-points): 7 s on 4 vCPUs (AMD EPYC).", "Our DFT code, r²SCAN DFPT Γ-point phonons, permittivity and Born charges with their ground state (8 atoms, 5×5×5 k-mesh, further k-points of its own for the field's response): 19 s on 16 vCPUs (AMD EPYC).", "pydefect, finite-size charge corrections, 15 runs: 2 to 4 s each on 4 vCPUs, summing to 42 s.", "Its runs, timed or not, include those on the perfect crystal, and the semilocal search for the defect's structures."]}}